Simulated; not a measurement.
{"series": "Ions by the loss of H from BHₙ(CO), in the gas", "what_changes": "the number of H ligands, n", "about": "These values are gathered from the members' own records, and the series may have further members that aren't given here. A pair of members is compared in the methods that have both. The methods disagree on it if two put it in opposite orders, each by more than any stated margin, and it's otherwise too close to tell if one is within that margin. Signs are counted likewise. A percentage is null where the mean size is within the margin. Agreement between methods doesn't show that they're right.", "quantities": [{"quantity": "the threshold at 0 K of dissociative attachment, with the electron on what is lost, in eV", "methods_and_checks": ["A threshold is the least energy that an electron has to bring for the parts at rest, with no barrier or resonance calculated, and a negative one means that the step gives out energy. Single points in PySCF, in a triple-zeta basis with diffuse functions (quadruple zeta for CCSD(T)), on ωB97X-D3(BJ) structures, with a shared spin–orbit shift and, unless the value is vertical, zero-point energy. A member may never have been made. Each ion has the lowest form that any start reached. Other isomers weren't searched for, and may lie lower. Thresholds of attachment aren't checked against measurements."], "members": [{"member": "e⁻ + BH(CO) → B(CO) + H⁻", "ωB97M-V": 3.76, "PBE0-D3(BJ)": 3.73, "r²SCAN-D4": 3.53, "B2GP-PLYP-D3(BJ)": 3.89, "CCSD(T)": 3.63}, {"member": "e⁻ + BH2(CO) → BH(CO) + H⁻", "ωB97M-V": 3.05, "PBE0-D3(BJ)": 3.11, "r²SCAN-D4": 3.01, "B2GP-PLYP-D3(BJ)": 3.3, "CCSD(T)": 3.17}, {"member": "e⁻ + BH3(CO) → BH2(CO) + H⁻", "ωB97M-V": 2.54, "PBE0-D3(BJ)": 2.58, "r²SCAN-D4": 2.48, "B2GP-PLYP-D3(BJ)": 2.71, "CCSD(T)": 2.61}], "agreement": {"margin": 0.05, "all methods": {"on_each_member's_sign": {"agree": 3, "disagree": 0}, "on_each_pair's_order": {"agree": 3, "disagree": 0}}, "PBE0-D3(BJ) against ωB97M-V": {"on_each_member's_sign": {"agree": 3, "disagree": 0}, "on_each_pair's_order": {"agree": 3, "disagree": 0}, "mean_difference": 0.0233, "mean_absolute_difference_as_percent_of_the_mean_size": 1.4, "mean_absolute_difference_in_changes_between_members_as_percent_of_their_mean_size": 7.4}, "r²SCAN-D4 against ωB97M-V": {"on_each_member's_sign": {"agree": 3, "disagree": 0}, "on_each_pair's_order": {"agree": 3, "disagree": 0}, "mean_difference": -0.11, "mean_absolute_difference_as_percent_of_the_mean_size": 3.5, "mean_absolute_difference_in_changes_between_members_as_percent_of_their_mean_size": 15.6}, "B2GP-PLYP-D3(BJ) against ωB97M-V": {"on_each_member's_sign": {"agree": 3, "disagree": 0}, "on_each_pair's_order": {"agree": 3, "disagree": 0}, "mean_difference": 0.183, "mean_absolute_difference_as_percent_of_the_mean_size": 5.9, "mean_absolute_difference_in_changes_between_members_as_percent_of_their_mean_size": 9.8}, "CCSD(T) against ωB97M-V": {"on_each_member's_sign": {"agree": 3, "disagree": 0}, "on_each_pair's_order": {"agree": 3, "disagree": 0}, "mean_difference": 0.02, "mean_absolute_difference_as_percent_of_the_mean_size": 3.4, "mean_absolute_difference_in_changes_between_members_as_percent_of_their_mean_size": 20.5}}}, {"quantity": "the threshold at 0 K of dissociative ionisation, in eV", "methods_and_checks": ["A threshold is the least energy that an electron has to bring for the parts at rest, with no barrier or resonance calculated, and a negative one means that the step gives out energy. Single points in PySCF, in a triple-zeta basis with diffuse functions (quadruple zeta for CCSD(T)), on ωB97X-D3(BJ) structures, with a shared spin–orbit shift and, unless the value is vertical, zero-point energy. A member may never have been made. Each ion has the lowest form that any start reached. Other isomers weren't searched for, and may lie lower. The check that follows covers only the members that are marked as within it. On 16 measured thresholds of dissociative ionisation (of halomethanes, three hydrides and three carbonyls), ωB97M-V is off by a mean of 0.25 eV (2.1%), which passes the limit of 3% that was set beforehand, as do its trends."], "members": [{"member": "e⁻ + BH(CO) → B(CO)⁺ + H + 2 e⁻", "ωB97M-V": 12.92, "PBE0-D3(BJ)": 13.55, "r²SCAN-D4": 13.82, "B2GP-PLYP-D3(BJ)": 13.03, "CCSD(T)": 12.58}, {"member": "e⁻ + BH2(CO) → BH(CO)⁺ + H + 2 e⁻", "ωB97M-V": 13.03, "PBE0-D3(BJ)": 13.09, "r²SCAN-D4": 13.14, "B2GP-PLYP-D3(BJ)": 12.94, "CCSD(T)": 13.02}, {"member": "e⁻ + BH3(CO) → BH2(CO)⁺ + H + 2 e⁻", "ωB97M-V": 11.89, "PBE0-D3(BJ)": 12.03, "r²SCAN-D4": 12.14, "B2GP-PLYP-D3(BJ)": 11.73, "CCSD(T)": 11.79}], "agreement": {"margin": 0.05, "all methods": {"on_each_member's_sign": {"agree": 3, "disagree": 0}, "on_each_pair's_order": {"agree": 2, "disagree": 1}}, "PBE0-D3(BJ) against ωB97M-V": {"on_each_member's_sign": {"agree": 3, "disagree": 0}, "on_each_pair's_order": {"agree": 2, "disagree": 1}, "mean_difference": 0.277, "mean_absolute_difference_as_percent_of_the_mean_size": 2.2, "mean_absolute_difference_in_changes_between_members_as_percent_of_their_mean_size": 50.0}, "r²SCAN-D4 against ωB97M-V": {"on_each_member's_sign": {"agree": 3, "disagree": 0}, "on_each_pair's_order": {"agree": 2, "disagree": 1}, "mean_difference": 0.42, "mean_absolute_difference_as_percent_of_the_mean_size": 3.3, "mean_absolute_difference_in_changes_between_members_as_percent_of_their_mean_size": 69.3}, "B2GP-PLYP-D3(BJ) against ωB97M-V": {"on_each_member's_sign": {"agree": 3, "disagree": 0}, "on_each_pair's_order": {"agree": 2, "disagree": 1}, "mean_difference": -0.0467, "mean_absolute_difference_as_percent_of_the_mean_size": 1.0, "mean_absolute_difference_in_changes_between_members_as_percent_of_their_mean_size": 23.7}, "CCSD(T) against ωB97M-V": {"on_each_member's_sign": {"agree": 3, "disagree": 0}, "on_each_pair's_order": {"agree": 3, "disagree": 0}, "mean_difference": -0.15, "mean_absolute_difference_as_percent_of_the_mean_size": 1.2, "mean_absolute_difference_in_changes_between_members_as_percent_of_their_mean_size": 28.9}}}, {"quantity": "the threshold at 0 K of dissociative attachment, with the electron on what remains, in eV", "methods_and_checks": ["A threshold is the least energy that an electron has to bring for the parts at rest, with no barrier or resonance calculated, and a negative one means that the step gives out energy. Single points in PySCF, in a triple-zeta basis with diffuse functions (quadruple zeta for CCSD(T)), on ωB97X-D3(BJ) structures, with a shared spin–orbit shift and, unless the value is vertical, zero-point energy. A member may never have been made. Each ion has the lowest form that any start reached. Other isomers weren't searched for, and may lie lower. Thresholds of attachment aren't checked against measurements."], "members": [{"member": "e⁻ + BH(CO) → B(CO)⁻ + H", "ωB97M-V": 2.64, "PBE0-D3(BJ)": 2.69, "r²SCAN-D4": 2.73, "B2GP-PLYP-D3(BJ)": 2.69, "CCSD(T)": 2.57}, {"member": "e⁻ + BH2(CO) → BH(CO)⁻ + H", "ωB97M-V": 2.76, "PBE0-D3(BJ)": 2.64, "r²SCAN-D4": 2.65, "B2GP-PLYP-D3(BJ)": 2.71, "CCSD(T)": 2.71}, {"member": "e⁻ + BH3(CO) → BH2(CO)⁻ + H", "ωB97M-V": 2.18, "PBE0-D3(BJ)": 2.08, "r²SCAN-D4": 2.12, "B2GP-PLYP-D3(BJ)": 2.15, "CCSD(T)": 2.15}], "agreement": {"margin": 0.05, "all methods": {"on_each_member's_sign": {"agree": 3, "disagree": 0}, "on_each_pair's_order": {"agree": 2, "disagree": 1}}, "PBE0-D3(BJ) against ωB97M-V": {"on_each_member's_sign": {"agree": 3, "disagree": 0}, "on_each_pair's_order": {"agree": 2, "disagree": 0, "too_close_to_tell": 1}, "mean_difference": -0.0567, "mean_absolute_difference_as_percent_of_the_mean_size": 3.6, "mean_absolute_difference_in_changes_between_members_as_percent_of_their_mean_size": 29.3}, "r²SCAN-D4 against ωB97M-V": {"on_each_member's_sign": {"agree": 3, "disagree": 0}, "on_each_pair's_order": {"agree": 2, "disagree": 1}, "mean_difference": -0.0267, "mean_absolute_difference_as_percent_of_the_mean_size": 3.4, "mean_absolute_difference_in_changes_between_members_as_percent_of_their_mean_size": 34.5}, "B2GP-PLYP-D3(BJ) against ωB97M-V": {"on_each_member's_sign": {"agree": 3, "disagree": 0}, "on_each_pair's_order": {"agree": 2, "disagree": 0, "too_close_to_tell": 1}, "mean_difference": -0.01, "mean_absolute_difference_as_percent_of_the_mean_size": 1.7, "mean_absolute_difference_in_changes_between_members_as_percent_of_their_mean_size": 17.2}, "CCSD(T) against ωB97M-V": {"on_each_member's_sign": {"agree": 3, "disagree": 0}, "on_each_pair's_order": {"agree": 3, "disagree": 0}, "mean_difference": -0.05, "mean_absolute_difference_as_percent_of_the_mean_size": 2.0, "mean_absolute_difference_in_changes_between_members_as_percent_of_their_mean_size": 6.9}}}]}